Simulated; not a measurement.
{"formula": "Li4Sc3PaS8", "space_group": "R-3m", "property": "relaxed structure and formation energy", "method": {"name": "r²SCAN", "program": "dft", "known_error": "On compounds of Pa to Cm in our tests, with or without rVV10, it missed over 50 measured formation enthalpies by 0.07 to 0.08 eV per atom and 147 volumes by 2.2% on average. Its competing phases and elements may have used any of our builds. Put on one zero, their energies agreed within 0.13 meV per atom in nine of ten, but about one magnetic run in fifty ended in another state."}, "notes": ["A learned potential took the relaxation's first steps, and DFT finished it. No distortion of lower symmetry was looked for, except any that an order of spins or orbitals brings, so the crystal may be unstable against one.", "The values with spin–orbit coupling rest on a further run, with no atom moved and the spins started along c. All the others leave it out. With Pa to Cm we haven't tested the coupling's effect on the formation energy against measurement, and it can differ much between functionals and between programs.", "The hull is built from a list of measured and predicted phases of these elements, in the same method. Most of those were relaxed by a learned potential and then loosely by DFT, which in a few left the potential's cell as it was.", "In our tests the cohesive energies of 22 transition metals missed by 0.4 eV per atom on average, and a compound carries its elements' errors in proportion.", "In our tests the cohesive energies of Th to Cm missed by up to 1 eV per atom.", "The states at the Fermi level are averaged over about 0.1 eV.", "A label such as Li1 counts that element's sites, in the structure's order.", "The formation energy is relative to bcc Li, hcp Sc (ferromagnetic in r²SCAN, unlike the real metal; the moments lower that metal by about 40 meV per Sc atom), tetragonal Pa and orthorhombic S₈.", "Our list of phases has no other structure of this formula, so none was compared.", "Few compounds of Pa have been made, so a missing competing phase is likelier than usual.", "A partly filled 5f shell has several states in r²SCAN, and a calculation can end in one that is up to 0.1 eV per atom above the lowest, with another gap and another ranking of the magnetic orders.", "The moments on protactinium are the spins alone, without the orbital moment, which opposes the spin and is usually as large or larger. The real moments on protactinium, and their order, may be quite different, or they may vanish.", "Protactinium has no stable isotope, so this crystal is radioactive.", "r²SCAN can give a metal moments that are too large, or that the real one lacks, and can choose the wrong order."], "values": {"formation_energy_eV_per_atom": -1.919, "energy_above_hull_meV_per_atom": 37, "cohesive_energy_eV_per_atom": 4.94, "band_gap_eV": 0.0, "states_at_fermi_level_per_eV_per_atom": 0.39, "unenhanced_sommerfeld_coefficient_mJ_per_K2_per_mol_of_atoms": 0.91, "density_g_per_cm3": 3.61, "volume_Å3_per_atom": 18.69, "magnetic_order": "antiferromagnetic", "kind_of_order_is_decided_in_this_method": true, "net_moment_μB_per_formula_unit": 0.0, "formation_energy_with_spin_orbit_eV_per_atom": -1.919, "band_gap_with_spin_orbit_eV": 0.0, "states_at_fermi_level_with_spin_orbit_per_eV_per_atom": 0.4, "dimensions_of_bonding": 3, "is_polar": false, "nearest_neighbours_Å": {"Li–S": 2.6, "Sc–S": 2.61, "Pa–S": 2.71}, "neighbours": {"Li1": "6 S at 2.60 Å [LiS₆ octahedron]", "Li2": "6 S (4 at 2.69 and 2 at 2.70 Å) [LiS₆ octahedron]", "Sc": "6 S (2 at 2.61 and 4 at 2.62 Å) [ScS₆ octahedron]", "Pa": "6 S at 2.71 Å [PaS₆ octahedron]", "S1": "3 Sc at 2.61 Å and 3 Li at 2.70 Å", "S2": "3 Li (1 at 2.60 and 2 at 2.69 Å), 2 Sc at 2.62 Å and 1 Pa at 2.71 Å"}, "shortest_distances_of_other_pairs_Å": {"Li–Sc": 3.75, "Li–Pa": 3.75, "Li–Li": 3.75, "Sc–Sc": 3.75, "Sc–Pa": 3.75}, "lowest_mixture_of_other_formulas": [{"formula": "LiScS2", "space_group": "R-3m", "share_of_atoms": 0.75, "formation_energy_eV_per_atom": -2.023, "structure_is_from": "the Materials Project"}, {"formula": "Pa2S3", "space_group": "Pnma", "share_of_atoms": 0.156, "formation_energy_eV_per_atom": -1.901, "structure_is_by_analogy": true}, {"formula": "Li2S", "space_group": "Fm-3m", "share_of_atoms": 0.094, "formation_energy_eV_per_atom": -1.511, "structure_is_from": "the Materials Project"}], "energy_above_that_mixture_meV_per_atom": 37}, "structure": {"cell": {"a": 7.508, "c": 18.371}, "sites": [["Li", "3a", 0, 0, 0], ["Li", "9e", 0.5, 0, 0], ["Sc", "9d", 0.5, 0, 0.5], ["Pa", "3b", 0, 0, 0.5], ["S", "6c", 0, 0, 0.2461], ["S", "18h", 0.1609, 0.8391, 0.0838]], "relaxed_in": "r²SCAN", "before_relaxation": {"source": "a calculated one from the Alexandria database", "space_group": "R-3m", "cell": {"a": 7.481, "c": 18.439}, "sites": [["Li", "3a", 0, 0, 0], ["Li", "9e", 0.5, 0, 0], ["Sc", "9d", 0.5, 0, 0.5], ["Pa", "3b", 0, 0, 0.5], ["S", "6c", 0, 0, 0.2465], ["S", "18h", 0.1622, 0.8378, 0.0837]]}}, "notes_on_the_results": {"notes": ["Through its 6 S, Li1 shares edges with 6 Li and 6 Sc, and corners with 6 Pa. Through its 6 S, Li2 shares edges with 6 Li, 4 Sc and 2 Pa, and corners with 6 Sc. Through its 6 S, Sc shares edges with 6 Li, 4 Sc and 2 Pa, and corners with 6 Li. Through its 6 S, Pa shares edges with 6 Li and 6 Sc, and corners with 6 Li.", "Its Fermi level lies about 0.4 eV above a gap of about 2.1 eV, with 4 electrons between them for every 32 atoms. r²SCAN puts the filled 5f levels of protactinium too high and the empty ones too low, which can close a gap."]}, "run_times": {"relaxation_and_ground_state": ["The learned potential PET-MAD, first guess at the structure, which DFT may not use (16 atoms): 8 s on 4 vCPUs (AMD EPYC).", "r²SCAN single point, 7 runs (16 atoms): from 10 s (3×3×3 k-mesh, spin-polarised) to 18 s (50 k-points, spin-polarised, light settings) on 4 vCPUs (Intel Xeon), summing to 95 s.", "r²SCAN single point, 5 runs (spin-polarised): from 17 s (32 atoms, 64 k-points, light settings) to 2.9 min (32 atoms, 378 k-points) on 16 vCPUs (Intel Xeon), summing to 4.5 min.", "r²SCAN relaxation, 2 runs (spin-polarised): 12 s (16 atoms, 5×5×5 k-mesh, 5 steps) and 44 s (32 atoms, 72 k-points, 4 steps) on 16 vCPUs (Intel Xeon).", "r²SCAN single point (32 atoms, 64 k-points, spin-polarised, light settings): 16 s on 16 vCPUs (Intel Xeon).", "r²SCAN single point with band energies (32 atoms, 378 k-points, bands at 140 k-points, spin-polarised): 2.5 min on 16 vCPUs (Intel Xeon).", "r²SCAN single point with density of states (32 atoms, 36 k-points, 288-point k-mesh for the density of states, spin-polarised): 47 s on 16 vCPUs (Intel Xeon).", "r²SCAN+SOC single point with density of states (32 atoms, 36 k-points, 288-point k-mesh for the density of states): 96 s on 16 vCPUs (AMD EPYC).", "Together these used 2.9 vCPU-hours."]}}